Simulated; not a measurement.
{"formula": "RbKPoSe4", "space_group": "Cm", "property": "refractive index and optical absorption", "method": {"name": "r²SCAN+rVV10 by independent particles, moved to HSE06's gap, without excitons, local fields, phonons or spin–orbit coupling", "program": "dft", "known_error": "In our tests on 54 crystals with direct gaps over 1.2 eV, it missed the refractive index measured below the gap by 3% on average, while Abbe numbers were about a quarter too high, and absorption near the edge was often only half the measured."}, "notes": ["Local fields, which are strong in a molecule or a molecular ion, would lower the index most along its bonds, and can halve the birefringence. If p, d or f levels of Po form a band edge, spin–orbit coupling mixes them, which can brighten a weak or forbidden transition, though not one that parity forbids, and can shrink the spread between polarisations.", "The onsets share the error of HSE06's gap. In our tests on 150 semiconductors to which it gave 1 to 4 eV, HSE06 missed the measured gap by 0.3 eV on average, and was up to about 1 eV too narrow in ionic ones.", "The remaining notes are on the crystal's structure and ground state.", "Nearly all the compounds of Po from which the hull is built are copies of like elements' compounds, so a missing competing phase is likelier than usual."], "caution": "Some of these results are doubtful; see the notes after them.", "values": {"refractive_index_at_long_wavelengths": 2.72, "electronic_permittivity": 7.41, "refractive_index_at_589_nm": 3.33, "refractive_index_at_589_nm_by_polarisation": {"at 7° from a": 3.22, "along b": 3.28, "nearly perpendicular to the ab plane": 3.51}, "birefringence_at_long_wavelengths": 0.386, "birefringence_at_589_nm": 0.287, "abbe_number": null, "onset_of_direct_absorption_at_1_per_μm_eV": 1.83, "onset_above_band_gap_eV": 0.29, "onset_of_direct_absorption_at_10_per_μm_eV": 2.18, "direct_absorption_at_589_nm_per_μm": 7.7, "efficiency_of_an_ideal_solar_cell_0.5_μm_thick_by_direct_absorption_percent": 21.3}, "structure": {"cell": {"a": 10.792, "b": 8.523, "c": 5.313, "beta": 115.9}, "sites": [["Rb", "2a", 0, 0, 0], ["K", "2a", 0.3508, 0, 0.6491], ["Po", "2a", 0.6757, 0, 0.3229], ["Se", "4b", 0.0882, 0.2569, 0.5892], ["Se", "4b", 0.2634, 0.2541, 0.0608]], "relaxed_in": "r²SCAN+rVV10", "starting_structure": "a guess, made by putting other elements into another crystal's structure, with its cell estimated from like compounds, by learned potentials and a fit to DFT's volumes"}, "ground_state": {"method": "r²SCAN+rVV10", "program": "dft", "energy_above_hull_meV_per_atom": 3, "magnetic_order": "none"}, "notes_on_the_results": {"notes": ["Every transition is moved up by 0.53 eV, which makes the least direct gap 1.80 eV, as in HSE06. The band gap in HSE06 is 1.54 eV, and without phonons nothing is absorbed between the two.", "The transition across r²SCAN+rVV10's least direct gap, at Γ, is forbidden or nearly so: its Kane energy 2|p|²/m is under 0.01 eV. The first transition at that point whose mean Kane energy is 1 eV or more lies 0.98 eV higher.", "Some polarisation reaches 1 per μm at 1.81 eV, and at 1.91 eV all of them do, a spread of 0.10 eV. The first polarisation lies along b and the last at 6° from c, 90° apart.", "Up to 9 eV, the mean ε₂, smoothed by 0.1 eV, has peaks of 11 at 3.2 eV, 6.2 at 5.2 eV and 5.3 at 6.6 eV.", "Light of 589 nm lies above the direct gap, so the index there is the real part of a complex one, which we haven't tested and which can change fast with the wavelength. The mean index rises by 0.1864 from 656 to 486 nm, for an Abbe number of 12.5, which doesn't count, since the crystal absorbs at or near those wavelengths.", "Sunlight (AM1.5G) offers 27.6 mA/cm² above the band gap of 1.54 eV, of which a film 500 nm thick on a mirror, with no reflection at its front, absorbs 18.8 by direct transitions. With only the radiative loss of a perfect absorber with that gap, a film's efficiency would be 21.3%.", "Spin–orbit coupling, which is left out, narrows the least direct gap by 0.07 eV, and may move the onsets by as much.", "The remaining notes are on the crystal's structure and ground state.", "Spin–orbit coupling narrows the gap in r²SCAN+rVV10 little, if at all. In our tests on such compounds of Pb, Bi or Po, that gap was typically 20 to 30% narrower than HSE06's, which may itself be too wide."]}, "run_times": {"this_property": ["HSE06 single point with band energies (7 atoms, 75 k-points, bands at 7 k-points): 1.7 min on 16 vCPUs (Intel Xeon).", "r²SCAN+rVV10 single point with independent-particle optics, 2 runs (7 atoms, 90 k-points): 1.8 min (1 k-point for the optics, 12 empty bands) and 23 min (39 empty bands, k·p interpolation between the k-points) on 4 vCPUs (Intel Xeon).", "Together these used 2.1 vCPU-hours."]}}